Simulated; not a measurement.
{"material": "LiAg", "structure_type": "space group Pm-3m", "space_group": "Pm-3m (221)", "method": "Plane-wave PAW DFT, on a perfect, fully ordered crystal. r²SCAN, PBEsol and RPBE each relaxed it at 0 K within its space group, and searched its primitive cell for a lower electronic or magnetic state. Each keeps its own lattice. The main method is r²SCAN, whose lattice and moments any further method takes, with no such search. Spin–orbit coupling is left out unless it's named. The linearised Boltzmann equation was solved with harmonic phonons and their couplings from density-functional perturbation theory. It leaves out thermal expansion, anharmonicity, defects, and scattering by other electrons or by spins. A mean resistivity is that of the mean conductivity. A mean free path is the Fermi surface's ρλ over the resistivity, unless it's weighted by the current.", "lab_check": "This method missed its lab check. At room temperature the main method differed from the measured phonon-limited resistivities of 10 compounds by a factor of 1.6 on average (7 too low). Studies of one compound can differ by 70%. It differed from 16 less certain values, most of which include defects' resistance, by a factor of 1.9 on average (15 too low).", "conventional_cell_by_method": {"r²SCAN": {"a_A": 3.1441}, "PBEsol": {"a_A": 3.109}, "RPBE": {"a_A": 3.2397}}, "primitive_cell_in_r²SCAN": {"vectors_A": [[3.1441, 0.0, 0.0], [0.0, 3.1441, 0.0], [0.0, 0.0, 3.1441]], "fractional_sites": [["Li", 0.0, 0.0, 0.0], ["Ag", 0.5, 0.5, 0.5]]}, "by_method": {"r²SCAN": {"resistivity_uohm_cm": {"295 K": 7.54, "373 K": 9.71, "673 K": 17.9}, "at_295_K": {"mean_free_path_nm": 12.9, "current_weighted_mean_free_path_nm": 14.4}, "on_the_0_K_Fermi_surface": {"electron_phonon_coupling": 0.407, "transport_coupling": 0.412, "log_mean_phonon_meV": 8.42, "squared_plasma_energy_eV2": 59.8}}, "PBEsol": {"resistivity_uohm_cm": {"295 K": 7.14, "373 K": 9.18, "673 K": 16.7}, "at_295_K": {"mean_free_path_nm": 13.1, "current_weighted_mean_free_path_nm": 14.7}, "on_the_0_K_Fermi_surface": {"electron_phonon_coupling": 0.389, "transport_coupling": 0.386, "log_mean_phonon_meV": 8.3, "squared_plasma_energy_eV2": 59.2}}, "RPBE": {"resistivity_uohm_cm": {"295 K": 7.34, "373 K": 9.45, "673 K": 17.5}, "at_295_K": {"mean_free_path_nm": 14.5, "current_weighted_mean_free_path_nm": 15.4}, "on_the_0_K_Fermi_surface": {"electron_phonon_coupling": 0.343, "transport_coupling": 0.336, "log_mean_phonon_meV": 9.2, "squared_plasma_energy_eV2": 51.0}}, "r²SCAN with spin–orbit coupling": {"resistivity_uohm_cm": {"295 K": 7.74, "373 K": 9.94, "673 K": 18.2}, "at_295_K": {"mean_free_path_nm": 12.8, "current_weighted_mean_free_path_nm": 14.2}, "on_the_0_K_Fermi_surface": {"electron_phonon_coupling": 0.43, "transport_coupling": 0.426, "log_mean_phonon_meV": 8.0, "squared_plasma_energy_eV2": 58.9}}}, "mean_resistivity_at_295_K": {"range_across_methods_as_percent_of_their_mean": 8.1, "over_copper's_in_the_same_functional": {"r²SCAN": 4.55, "PBEsol": 4.4, "RPBE": 3.94, "r²SCAN with spin–orbit coupling": 4.67}}, "convergence_in_r²SCAN_at_295_K": {"meshes": {"electrons": [20, 20, 20], "phonons": [4, 4, 4], "scattering": [20, 20, 20]}, "compared_with": {"electrons": [30, 30, 30], "phonons": [6, 6, 6], "scattering": [28, 28, 28]}, "largest_change_of_the_resistivity_along_an_axis_percent": 0.2}, "run_times": ["r²SCAN relaxation of the crystal, with a search for lower electronic states, in the DFT code (2 atoms): 18 s on 32 vCPUs (Intel Xeon).", "PBEsol relaxation of the crystal, with a search for lower electronic states, in the DFT code (2 atoms): 12 s on 32 vCPUs (AMD EPYC).", "RPBE relaxation of the crystal, with a search for lower electronic states, in the DFT code (2 atoms): 9 s on 32 vCPUs (AMD EPYC).", "r²SCAN phonons and phonon-limited resistivity, in the DFT code, 2 runs (2 atoms): 308 to 329 s each on 32 vCPUs (Intel Xeon).", "PBEsol phonons and phonon-limited resistivity, in the DFT code, 2 runs (2 atoms): 108 to 185 s each on 32 vCPUs (AMD EPYC, AMD EPYC 9755).", "RPBE phonons and phonon-limited resistivity, in the DFT code, 2 runs (2 atoms): 90 to 113 s each on 32 vCPUs (AMD EPYC 9755, Intel Xeon).", "r²SCAN with spin–orbit coupling phonons and phonon-limited resistivity, in the DFT code, 2 runs (2 atoms): 367 to 1,516 s each on 32 vCPUs (Intel Xeon).", "r²SCAN phonons and phonon-limited resistivity, in the DFT code (2 atoms): 48 s on one H100."]}